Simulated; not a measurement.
{"formula": "K3La2NpS6", "space_group": "C2/m", "property": "Mössbauer parameters", "of": {"nucleus": "237Np"}, "method": {"name": "r²SCAN+rVV10", "program": "dft", "known_error": "In our tests its isomer shifts missed 6 measured ones by 6 mm/s on average, of a range of 92."}, "notes": ["The parameters are for atoms at rest. They are calculated with harder PAW data than usual. Velocities are for the γ ray of 59.54 keV. The coupling is eQVzz, for the ground level's tabulated quadrupole moment Q of +3886 mb (Stone, IAEA, INDC(NDS)-0833, 2021).", "The isomer shift is against NpAl₂, from the density at the nucleus by a straight line that is fitted to the measured shifts of 6 sites. So few sites, of which only one is in a metal, make the known error itself unsure. The one of Np(VI) was missed by 16 mm/s when it was left out of the fit. We haven't compared this nucleus's calculated couplings with measured ones.", "Spin–orbit coupling is left out, which can move the gradients at and beside Np. In our tests it moved some heavy elements' by next to nothing, and Bi's in Bi₂Se₃ by over half.", "The gradients are those of the magnetic state, whose order, uneven filling of the orbitals or slight distortion can give a site a gradient or an asymmetry that the structure's symmetry forbids.", "The remaining notes are on the crystal's structure and ground state.", "A partly filled 5f shell has several states in r²SCAN, and a calculation can end in one that is up to 0.1 eV per atom above the lowest, with another gap and another ranking of the magnetic orders.", "The ground state's moments on neptunium are the spins alone, without the orbital moments that spin–orbit coupling brings. The real moments on neptunium, and their order, may be quite different, or they may vanish.", "r²SCAN puts the filled 5f levels of neptunium too high and the empty ones too low, so the real gap may be much wider than r²SCAN's.", "r²SCAN+rVV10 can choose the wrong magnetic order, or give one to a crystal that really has none."], "values": {"sites": {"Np": {"isomer_shift_mm_per_s": 22, "quadrupole_coupling_mm_per_s": null}}}, "structure": {"cell": {"a": 7.33, "b": 12.698, "c": 7.653, "beta": 108.62}, "sites": [["K", "2a", 0, 0, 0], ["K", "4g", 0, 0.3325, 0], ["La", "4h", 0, 0.1665, 0.5], ["Np", "2d", 0, 0.5, 0.5], ["S", "4i", 0.243, 0, 0.7104], ["S", "8j", 0.2338, 0.3364, 0.7105]], "relaxed_in": "r²SCAN+rVV10", "starting_structure": "a calculated one from the Alexandria database"}, "ground_state": {"method": "r²SCAN+rVV10", "program": "dft", "energy_above_hull_meV_per_atom": null, "magnetic_order": "antiferromagnetic"}, "notes_on_the_results": {"notes": ["At Np the calculation gives a quadrupole coupling eQVzz of +28.44 mm/s, from Vzz = +14.5 at 57° to its shortest bond (to S) and η = 0.01, with Vzz in 10²¹ V/m².", "No quadrupole coupling is given as a value, since the f shell may be partly filled, and this calculation can't be relied on for which of its orbitals are filled.", "No hyperfine field is given, since at Np it usually comes mostly from the 5f electrons' orbital moment, which needs spin–orbit coupling.", "The remaining notes are on the crystal's structure and ground state.", "The spins lie 7.3 Å or more apart and hardly couple, so they would be paramagnetic at all but the lowest temperatures.", "The gap can differ in other magnetic orders that lie close in energy.", "The f electrons can settle in several states here, and a plain start needn't reach the lowest. So after a first relaxation and search of the magnetic orders, the DFT code searched for it, on coarse settings and with no symmetry imposed. The r²SCAN+rVV10 structure and order were then found again, starting from that search's orbitals. A lower state may still exist, as in a larger cell. The crystal isn't compared with competing phases, since their orbitals weren't searched in that way. The ground state wasn't run with spin–orbit coupling."]}, "run_times": {"this_property": ["r²SCAN+rVV10 single point with electric field gradients (24 atoms, 90 k-points, spin-polarised, 800 eV cutoff): 11 min on 16 vCPUs (Intel Xeon)."]}}